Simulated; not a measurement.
{"formula": "Cu2Ti3Sb(PO4)6", "space_group": "R3", "property": "magnetic ground state among collinear orders", "method": {"name": "r²SCAN+U (U = 1.4 eV on Ti)", "program": "dft", "known_error": "On oxides and halides with a U in our tests, it told rightly whether a magnet has a net moment or is an antiferromagnet in 158 of 184, missed measured ordered moments by 0.3 μB on average, and gave an order to 10 of 11 that really have none. Its competing phases and elements may have used any of our builds. Put on one zero, their energies agreed within 0.13 meV per atom in nine of ten, but about one magnetic run in fifty ended in another state."}, "notes": ["The moments are spins alone, and a site's is that within a sphere whose radius is about 0.4 of its atom's shortest bond.", "A label such as Ti1 counts that element's sites, in the structure's order.", "The values with spin–orbit coupling rest on a further run, with no atom moved and the spins started along c. All the others leave it out.", "r²SCAN binds monovalent Cu in oxides too weakly against divalent Cu and the metal, by about 0.1 eV for each Cu atom in our test against measurement. So it makes Cu₂O unstable against CuO and Cu, though the real one is stable.", "A U can give moments to a compound with one d electron that really has none, as it does the metal SrVO₃, and VO₂, whose ions really pair."], "caution": "Some of these results are doubtful; see the notes after them.", "values": {"magnetic_order": "ferromagnetic", "kind_of_order_is_decided_in_this_method": false, "net_moment_μB_per_formula_unit": 1.0, "magnetisation_T": 0.026, "site_moments_μB": {"Ti1": 0.67, "Ti2": 0.06}, "with_spin_orbit": {"sizes_of_spin_moments_μB": {"Ti": {"from": 0.0, "to": 0.67}}, "net_spin_moment_μB_per_formula_unit": 1.0}, "without_it_on_the_same_k_points": {"sizes_of_spin_moments_μB": {"Ti": {"from": 0.0, "to": 0.67}}, "net_spin_moment_μB_per_formula_unit": 1.0}, "list_of_orders": [{"order": "parallel spins", "energy_meV_per_magnetic_atom": 0}, {"order": "spins opposed in half of the Ti1–Ti1 pairs at 8.61 Å", "energy_meV_per_magnetic_atom": 0.1}, {"order": "spins opposed in 2/3 of the Ti1–Ti1 pairs at 8.61 Å", "energy_meV_per_magnetic_atom": 0.2}, {"order": "no moments", "energy_meV_per_magnetic_atom": 630}]}, "structure": {"cell": {"a": 8.612, "c": 21.101}, "sites": [["Cu", "3a", 0, 0, 0.0014], ["Cu", "3a", 0, 0, 0.494], ["Ti", "3a", 0, 0, 0.1356], ["Ti", "3a", 0, 0, 0.3506], ["Ti", "3a", 0, 0, 0.6357], ["Sb", "3a", 0, 0, 0.8526], ["P", "9b", 0.0001, 0.7085, 0.243], ["P", "9b", 0.0456, 0.373, 0.4099], ["O", "9b", -0.0058, 0.8082, 0.302], ["O", "9b", 0.0056, 0.8026, 0.1824], ["O", "9b", -0.0111, 0.1776, 0.6861], ["O", "9b", 0.022, 0.1846, 0.4118], ["O", "9b", 0.0287, 0.8421, 0.9142], ["O", "9b", 0.1495, 0.4627, 0.4722], ["O", "9b", 0.1655, 0.4679, 0.7409], ["O", "9b", 0.1596, 0.6754, 0.2438]], "relaxed_in": "r²SCAN+U (U = 1.4 eV on Ti)", "starting_structure": "a calculated one from the Materials Project"}, "ground_state": {"method": "r²SCAN+U", "program": "dft", "energy_above_hull_meV_per_atom": 59}, "notes_on_the_results": {"notes": ["By their coarse meshes of k-points, the list's energies can be several meV off.", "The magnetic order is undecided, since the lowest states are too close to rank with confidence. One of them has opposed spins and no net moment, and the values are for another. The spins lie 8.6 Å or more apart and hardly couple, so they would be paramagnetic at all but the lowest temperatures.", "This is the lowest state found from five collinear starts. The list's distances and energies, per magnetic atom, are from rougher runs with fewer k-points, on the structure relaxed from parallel spins. With the full k-points, and relaxed only where that promised a gain, the best other state lies 0.2 meV per magnetic atom higher. In the list, the state at +630 is a metal. The atoms that count as magnetic here are 1/3 of the Ti.", "The electrons with a U may settle in several states, and this is the lowest that a search found in this cell."]}}